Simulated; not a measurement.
{"formula": "Pd6Ge2P", "space_group": "P-62m", "property": "plasma frequency and Fermi velocity", "method": {"name": "r²SCAN", "program": "The DFT code and BoltzTraP2 26.3.1", "known_error": "In our tests on 28 metals, its plasma frequencies missed the measured ones by 13% in the median and were mostly too high, most of all in the magnets Fe and FeSn, at 1.7 and 2.6 times the measured."}, "notes": ["BoltzTraP2 interpolated the bands from 336 irreducible k-points. The sums over the Fermi surface are at 300 K, without spin–orbit coupling. The plasma frequency is Drude's, unscreened. All electrons are taken to have one mean free path λ, which isn't calculated. Correlations that make electrons heavier are left out."], "structure": {"cell": {"a": 6.633, "c": 3.468}, "sites": [["Pd", "3f", 0.2579, 0, 0], ["Pd", "3g", 0.6067, 0, 0.5], ["Ge", "2c", "1/3", "2/3", 0], ["P", "1b", 0, 0, 0.5]], "relaxed_in": "r²SCAN", "starting_structure": "a calculated one from the Alexandria database"}, "values": {"plasma_frequency_eV": 4.29, "rms_fermi_velocity_1e5_m_per_s": 7.83, "resistivity_times_mean_free_path_1e-16_ohm_m2": 21.5, "lowest_plasma_frequency_eV": 3.92, "highest_plasma_frequency_eV": 4.46, "resistivity_times_mean_free_path_along_best_axis_1e-16_ohm_m2": 19.3, "resistivity_times_mean_free_path_along_worst_axis_1e-16_ohm_m2": 27.6}, "ground_state": {"method": "r²SCAN", "program": "dft", "energy_above_hull_meV_per_atom": 0, "magnetic_order": "none"}, "notes_on_the_results": {"notes": ["The plasma frequency is 4.46 eV in the ab plane and 3.92 along c, with a root mean square of 4.29. On their own k-mesh, these sums have 0.17 states per eV and atom at the Fermi level.", "The resistivity times λ is 19.3 × 10⁻¹⁶ Ω m² in the ab plane and 27.6 along c, with a harmonic mean of 21.5."]}, "run_times": {"this_property": ["r²SCAN single point with band energies, 2 runs (9 atoms, 396 k-points): 20 s (bands at 56 k-points) and 32 s (bands at 140 k-points) on 4 vCPUs (AMD EPYC).", "r²SCAN single point with band energies, 3 runs (9 atoms, 396 k-points): from 22 s to 23 s (both of those: bands at 320 k-points) on 16 vCPUs (AMD EPYC), summing to 67 s.", "BoltzTraP2, band interpolation and Boltzmann transport, 3 runs (9 atoms, 5 bands): from 6 s (56 irreducible k-points) to 7 s (336 irreducible k-points) on 4 vCPUs (Intel Xeon), summing to 20 s.", "Together these used 23 vCPU-minutes."]}}